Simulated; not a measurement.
{"formula": "Mg8Ir2Au", "space_group": "C2/m", "property": "surface energy and work function", "of": {"face": "(0 1 0)", "termination": "Mg8Ir2Au, with Mg8Ir2Au at 2.23 Å beneath it as cut"}, "method": {"name": "r²SCAN on a slab", "program": "dft", "known_error": "In our r²SCAN tests, work functions were 0.2 eV too low on average and up to 0.7 (37 faces of 16 crystals), and five elements' mean surface energies within 21% of measurement; compounds' are untested."}, "notes": ["The surface stress is rough: in our test on one face of a metal, it went from 0.8 to 1.9 N/m with the mesh and the thickness.", "The slab is bare and stoichiometric. A learned potential (PET-OMat) chose its cut and starting positions, from which r²SCAN relaxed it, with its middle held. A reconstruction may have been missed, and no other thickness was tried.", "The values leave out spin–orbit coupling."], "values": {"surface_energy_J_per_m2": 1.12, "work_function_eV": 3.87, "tensile_surface_stress_averaged_over_directions_N_per_m": 0.7, "outer_atoms_move_out_from_slab_middle_A": {"Mg": {"least": -0.1, "greatest": 0.19}, "Ir": -0.18, "Au": -0.39}}, "structure": {"cell": {"a": 14.649, "b": 4.468, "c": 6.611, "beta": 113.23}, "sites": [["Mg", "4i", 0.1253, 0, 0.4397], ["Mg", "4i", 0.17, 0, 0.913], ["Mg", "4i", 0.3271, 0, 0.769], ["Mg", "4i", 0.4755, 0, 0.2651], ["Ir", "4i", 0.3065, 0, 0.3372], ["Au", "2a", 0, 0, 0]], "relaxed_in": "r²SCAN", "starting_structure": "a calculated one from the Alexandria database", "slab": {"atoms": 55, "thickness_A": 11.2, "surface_cell": {"a": 6.61, "b": 13.49, "gamma": 86.5}}}, "ground_state": {"method": "r²SCAN", "program": "dft", "energy_above_hull_meV_per_atom": 34, "magnetic_order": "none"}, "notes_on_the_results": {"notes": ["The cut breaks 20.2 Mg–Mg (2.85 to 3.11 Å), 13.5 Mg–Ir (2.65 to 2.88 Å) and 9.0 Mg–Au (2.95 to 3.27 Å) bonds per nm², for the two new faces together."]}, "run_times": {"this_property": ["The learned potential PET-OMat, first guess at the structure, which DFT may not use (11 atoms): 7 s on 4 vCPUs (Intel Xeon).", "The learned potential PET-OMat, screening and relaxations of candidate slabs, 3 runs (at most 112 atoms): from 46 s (1 face) to 9.3 min (17 faces) on 16 vCPUs (AMD EPYC), summing to 11 min.", "r²SCAN relaxation in a fixed cell, 3 runs (cell with vacuum): from 71 s (55 atoms, 20 k-points, 4 steps) to 2.4 min (33 atoms, 36 k-points, 6 steps) on 16 vCPUs (Intel Xeon), summing to 4.8 min.", "r²SCAN single point, 6 runs: from 57 s (11 atoms, 1,105 k-points) to 2.8 min (55 atoms, 40 k-points, cell with vacuum) on 16 vCPUs (Intel Xeon), summing to 8.6 min.", "Together these used 6.5 vCPU-hours.", "These runs were for 3 cuts of its faces together."]}}